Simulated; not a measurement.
{"fragment": "NO", "formula": "NO", "face": "Cu(111)", "about": "Part of a network of reactions for the thermal atomic layer deposition of Cu on itself. The slab was cut from the crystal at rev-vdW-DF2's lattice (a = 3.608 Å), and is 6.2 Å thick, with its lowest 50% of atoms held. In rev-vdW-DF2's tests of this slab with Cl, CO and an adatom, a finer k-mesh than the energies' moved an energy of adsorption by up to 0.02 eV (1.4%), a wider cell (where the site was the same) by 0.03 eV (2.2%), and more held layers by 0.04 eV (3.0%), where the percentages are of those energies' mean size.", "method": "Plane-wave PAW DFT. rev-vdW-DF2 made the structures and vibrations, from starts that learned potentials proposed, and r²SCAN+rVV10, optB88-vdW and RPBE are single points on those structures. optB88-vdW is close kin to rev-vdW-DF2, so their agreement shows little, and RPBE has no dispersion, so it binds large fragments too weakly. A star marks what is adsorbed. Each fragment is alone in its cell on a clean face, where a film that grows is crowded and rough. Energies are electronic, with no zero-point energy unless they say so. The slab is Cu64, with its lowest 32 atoms held, in a cell of 0.90 nm² by 22.5 Å, with a dipole correction. Its k-mesh is 2×2 shifted for structures and 4×4 shifted for energies, which are extrapolated from a Gaussian smearing of 0.2 eV. Each energy had a search for lower electronic states. rev-vdW-DF2's also tested for a magnet, and the other methods have spin only where it found one. Free molecules and solids were relaxed in rev-vdW-DF2 too, in cells and meshes of their own, and each method has one cutoff for them and the slab. Atoms count as bonded within 1.22 times the sum of their covalent radii plus 0.1 Å, and hollows of different stacking aren't told apart. Wavenumbers are with the slab held still, so by the reduced mass the stretch of a bond to one of its atoms is too low, by up to about half where that atom is much the lighter.", "search": "The learned potential PET-MAD relaxed 40 starts, which were made by docking it at random sites. It then tried 16 changes to the lowest. Another learned potential relaxed 48 more starts. DFT relaxed 3 of the proposed structures.", "known_errors": ["Against 9 binding energies of H, O and small molecules on Ru, Rh and Ir, derived from measurements, the mean absolute error was 0.33 eV (29% of the mean size) in rev-vdW-DF2, 0.49 (43%) in r²SCAN+rVV10, 0.33 (29%) in optB88-vdW and 0.29 (25%) in RPBE. In rev-vdW-DF2, all of them were too strong. RPBE's error is mostly that of NH₃ and two alkanes, which it binds too weakly or not at all. In rev-vdW-DF2, 7 differences between them of over 0.2 eV (0.61 on average) were 25% off, and 100% had the right sign. So rev-vdW-DF2 missed our pass mark (0.2 eV and 25%, with differences under 50% off and 85% right in sign). Trends between faces are barely tested. No measured case had a halogen, a precursor or a large ligand, or was on Mo or a compound.", "A random 75 early fragments were searched again, about three times as hard and from another seed. In rev-vdW-DF2 that found a state over 0.1 eV lower (3% of a mean formation energy) in 6 of them, by at most 0.8 eV. The larger ones among them had had about 50 to 65 starts on PET-MAD, where later ones have 112."], "adsorption_energy_eV": {"reaction": "NO(g) → NO*", "unpaired_electrons_in_the_gas": 1, "rev-vdW-DF2": -1.25, "r²SCAN+rVV10": -1.3, "optB88-vdW": -1.2, "RPBE": -0.66, "range": "0.64 eV, 58% of their mean size (0.10 eV without RPBE)", "signs": "agree"}, "formation_energy_eV": {"reaction": "NH3(g) + H2O(g) → NO* + 2.5 H2(g)", "rev-vdW-DF2": 2.97, "r²SCAN+rVV10": 3.15, "optB88-vdW": 2.9, "RPBE": 3.44, "range": "0.54 eV, 17% of their mean size (0.25 eV without RPBE)", "signs": "agree"}, "desorption": {"about": "Whole, by detailed balance with an ideal gas, assuming that every collision sticks with no barrier, on 15 sites a nm². It may react sooner. The adsorbate's atoms vibrate harmonically on a rigid slab, with imaginary modes and those under 50 cm⁻¹ raised to that, which understates the entropy of what is loosely bound.", "°C": [200, 300, 400], "rev-vdW-DF2_zero_point_change_on_adsorbing_eV": 0.04, "free_energy_of_adsorption_at_10_Pa_eV": {"rev-vdW-DF2": [-0.06, 0.18, 0.42], "r²SCAN+rVV10": [-0.12, 0.12, 0.36], "optB88-vdW": [-0.02, 0.22, 0.46], "RPBE": [0.53, 0.77, 1.01]}, "log10_rate_constant_per_s": {"rev-vdW-DF2": [3.5, 5.7, 7.2], "r²SCAN+rVV10": [2.9, 5.2, 6.8], "optB88-vdW": [4.0, 6.1, 7.6], "RPBE": [9.8, 10.9, 11.6], "range": [6.9, 5.7, 4.8], "range_without_RPBE": [1.1, 0.9, 0.8]}}, "in_rev-vdW-DF2": {"bonded": "N to 3 Cu", "bonds_to_the_slab_Å": {"N1–Cu(s)": [1.99, 1.99, 2.01]}, "own_bonds_Å": {"N1–O2": 1.21}, "bader_charge_e": -0.53, "bader_charges_e": {"N1": -0.17, "O2": -0.37}, "work_function_eV": {"clean": 5.02, "with_it": 5.22}, "d_band_centre_of_the_bonded_atoms_when_clean_eV": -2.44, "largest_move_of_a_slab_atom_Å": 0.09, "wavenumbers_cm-1": "125 132 268 273 299 1459", "poses_and_their_eV_above_it_on_the_structures_mesh": [["N to 3 Cu", 0.0], ["N to 3 Cu", 0.04]], "structure_Å": "N1 0.00 0.00 1.36; O2 -0.02 0.01 2.57; Cu(s) -0.03 -1.51 0.07; Cu(s) -1.33 0.77 0.07; Cu(s) 1.29 0.79 0.07"}, "run_times": ["a search for a fragment's poses with the learned potential PET-MAD (66 atoms): 154 s on 16 vCPUs (Intel Xeon).", "relaxations with a learned potential, and not DFT (66 atoms): 5 s on one shared H100.", "rev-vdW-DF2 relaxation of a slab, 4 runs (64 to 66 atoms): 33 to 53 s each on 16 vCPUs (AMD EPYC, Intel Xeon).", "rev-vdW-DF2 single point on a slab, with a search for lower electronic states, 3 runs (64 to 66 atoms): 61 to 339 s each on 16 vCPUs (AMD EPYC, Intel Xeon).", "r²SCAN+rVV10 single point on a slab, with a search for lower electronic states, 2 runs (64 to 66 atoms): 156 to 305 s each on 16 vCPUs (AMD EPYC, Intel Xeon).", "optB88-vdW single point on a slab, with a search for lower electronic states, 2 runs (64 to 66 atoms): 51 to 147 s each on 16 vCPUs (AMD EPYC, Intel Xeon).", "RPBE single point on a slab, with a search for lower electronic states, 2 runs (64 to 66 atoms): 42 to 58 s each on 16 vCPUs (AMD EPYC, Intel Xeon).", "rev-vdW-DF2 force constants of an adsorbate by finite differences in the DFT code (66 atoms): 359 s on 16 vCPUs (Intel Xeon)."]}